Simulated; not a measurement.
{"formula": "Hf2Co3Ga", "space_group": "P6_3/mmc", "property": "plasma frequency and Fermi velocity", "method": {"name": "r²SCAN", "program": "The DFT code and BoltzTraP2 26.3.1", "known_error": "In our tests on 28 metals, its plasma frequencies missed the measured ones by 13% in the median and were mostly too high, most of all in the magnets Fe and FeSn, at 1.7 and 2.6 times the measured."}, "notes": ["BoltzTraP2 interpolated the bands from 630 irreducible k-points. The sums over the Fermi surface are at 300 K, without spin–orbit coupling. The plasma frequency is Drude's, unscreened. All electrons are taken to have one mean free path λ, which isn't calculated. Correlations that make electrons heavier are left out.", "These are the figures of the magnetic order that is given, and can change much with that order.", "The remaining notes are on the crystal's structure and ground state.", "r²SCAN puts the magnetic metals Cr, Fe and Co too low in energy beside many of their compounds, so one that has been made can seem unstable, most of all where that element is among its competing phases.", "r²SCAN can give a metal moments that are too large, or that the real one lacks, and can choose the wrong order."], "structure": {"cell": {"a": 4.928, "c": 8.146}, "sites": [["Hf", "4f", "1/3", "2/3", 0.0703], ["Co", "6h", 0.8262, 0.6524, 0.25], ["Ga", "2a", 0, 0, 0]], "relaxed_in": "r²SCAN", "starting_structure": "a calculated one from the Alexandria database"}, "values": {"plasma_frequency_eV": 2.02, "rms_fermi_velocity_1e5_m_per_s": 2.63, "resistivity_times_mean_free_path_1e-16_ohm_m2": 34.2, "lowest_plasma_frequency_eV": 1.49, "highest_plasma_frequency_eV": 2.79, "resistivity_times_mean_free_path_along_best_axis_1e-16_ohm_m2": 19.6, "resistivity_times_mean_free_path_along_worst_axis_1e-16_ohm_m2": 54.7}, "ground_state": {"method": "r²SCAN", "program": "dft", "energy_above_hull_meV_per_atom": 74, "magnetic_order": "antiferromagnetic"}, "notes_on_the_results": {"notes": ["The plasma frequency is 1.49 eV in the ab plane and 2.79 along c, with a root mean square of 2.02. On their own k-mesh, these sums have 0.32 states per eV and atom at the Fermi level.", "The resistivity times λ is 54.7 × 10⁻¹⁶ Ω m² in the ab plane and 19.6 along c, with a harmonic mean of 34.2."]}, "run_times": {"this_property": ["r²SCAN single point with band energies, 8 runs (12 atoms, 600 k-points, spin-polarised): from 36 s (bands at 56 k-points) to 96 s (bands at 320 k-points) on 16 vCPUs, summing to 9.1 min.", "BoltzTraP2, band interpolation and Boltzmann transport, 4 runs (12 atoms, 18 bands): from 6 s (56 irreducible k-points) to 11 s (630 irreducible k-points) on 4 vCPUs (AMD EPYC), summing to 30 s.", "Together these used 2.5 vCPU-hours."]}}